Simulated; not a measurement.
{"formula": "Ag2AmBr8", "space_group": "C2/m", "property": "magnetic ground state among collinear orders", "method": {"name": "r²SCAN+rVV10", "program": "dft", "known_error": "On compounds of Ce, Yb and the actinides in our tests, it told rightly whether a magnet has a net moment or is an antiferromagnet in 29 of 41, and gave moments to 30 of 43 that have no magnetic order."}, "notes": ["The moments are spins alone, and a site's is that within a sphere whose radius is about 0.4 of its atom's shortest bond.", "A label such as Br3 counts that element's sites, in the structure's order.", "The values with spin–orbit coupling rest on a further run, with no atom moved and the spins started along c. All the others leave it out.", "Nearly all the compounds of Am from which the hull is built are copies of like elements' compounds, so a missing competing phase is likelier than usual.", "A partly filled 5f shell has several states in r²SCAN, and a calculation can end in one that is up to 0.1 eV per atom above the lowest, with another gap and another ranking of the magnetic orders. In our tests against measurement, r²SCAN bound trivalent americium too weakly, by about 0.8 eV for each Am atom, and tetravalent by 0.4. So it can make americium divalent where it really isn't.", "The moments on americium are the spins alone, without the orbital moment. In trivalent americium, the usual kind, the orbital moment cancels the spin, so americium may really have no moment.", "r²SCAN puts the filled 5f levels of americium too high and the empty ones too low, so the real gap may be much wider than r²SCAN's, as it was by 1.5 to 2 eV in our tests of three dioxides."], "caution": "Some of these results are doubtful; see the notes after them.", "structure": {"cell": {"a": 10.913, "b": 10.539, "c": 6.738, "beta": 110.46}, "sites": [["Ag", "4i", 0.1471, 0, 0.6112], ["Am", "2a", 0, 0, 0], ["Br", "4i", 0.254, 0, 0.3232], ["Br", "4i", 0.4279, 0, 0.8228], ["Br", "8j", 0.084, 0.193, 0.801]], "relaxed_in": "r²SCAN+rVV10", "starting_structure": "a guess, made by putting other elements into another crystal's structure, with its cell estimated from like compounds, by learned potentials and a fit to DFT's volumes"}, "values": {"magnetic_order": "antiferromagnetic", "kind_of_order_is_decided_in_this_method": true, "net_moment_μB_per_formula_unit": 0.0, "site_moments_μB": {"Ag": [0.04, -0.04], "Am": [5.5, -5.5], "Br3": [0.11, -0.11]}, "with_spin_orbit": {"sizes_of_spin_moments_μB": {"Am": 5.23}}, "without_it_on_the_same_k_points": {"sizes_of_spin_moments_μB": {"Am": 5.5}}, "list_of_orders": [{"order": "the ground state's order (spins opposed in all of the Am–Am pairs at 6.74 Å and half at 7.59 Å)", "energy_meV_per_magnetic_atom": -3.8}, {"order": "spins opposed in all of the Am–Am pairs at 6.74 Å and none at 7.59 Å", "energy_meV_per_magnetic_atom": -3.8}, {"order": "spins opposed in all of the Am–Am pairs at 6.74 Å and all at 7.59 Å", "energy_meV_per_magnetic_atom": -3.5}, {"order": "spins opposed in none of the Am–Am pairs at 6.74 Å and all at 7.59 Å", "energy_meV_per_magnetic_atom": -0.8}, {"order": "parallel spins", "energy_meV_per_magnetic_atom": 0}]}, "ground_state": {"method": "r²SCAN+rVV10", "program": "dft", "energy_above_hull_meV_per_atom": 93}, "notes_on_the_results": {"notes": ["By their coarse meshes of k-points, the list's energies can be several meV off.", "Spins are opposed in all of the Am–Am pairs at 6.74 Å and in half at 7.59 Å. The spins form alternating (1 1 −1) layers, 5.5 Å apart. With its spins parallel, the net moment is 5.00 μB per formula unit, which counts the spin outside the spheres too.", "This is the lowest state found from ten collinear starts. The list's distances and energies, per Am, are from rougher runs with fewer k-points, on the structure relaxed from parallel spins. With the full k-points, and relaxed only where that promised a gain, this state lies 3.8 meV per Am below parallel spins. Relaxing this order promised next to no gain, so its structure is the one to which the parallel start relaxed. The list leaves out further states, from −0.3 up."]}}